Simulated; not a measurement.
{"formula": "U4CoGa12", "space_group": "Im-3m", "property": "altermagnetism and spin splitting", "method": {"name": "r²SCAN", "program": "dft", "known_error": "Its classing of a given order agreed with a second analysis for all 137 antiferromagnets in our tests, so it is as sure as the calculated order and structure."}, "notes": ["These values belong to the calculated collinear order, which may well not be the real one, and another order would have others.", "In the calculated order, spins are opposed in all of the U–U pairs at 4.28 Å and in none at 6.05 Å. The real crystal's pattern can be another.", "The values leave out spin–orbit coupling.", "The remaining notes are on the crystal's structure and ground state.", "A partly filled 5f shell has several states in r²SCAN, and a calculation can end in one that is up to 0.1 eV per atom above the lowest, with another gap and another ranking of the magnetic orders. In our tests, r²SCAN's volumes for metals with moments on uranium ran from 4% too small to 7% too large.", "The moments on uranium are the spins alone, without the orbital moment, which opposes the spin and is usually as large or larger. The real moments on uranium, and their order, may be quite different, and in many such metals they vanish.", "DFT can miss strong correlation in the 5f bands of uranium, so the real states at the Fermi level may be quite different.", "r²SCAN can give a metal moments that are too large, or that the real one lacks, and can choose the wrong order."], "values": {"is_altermagnet": false, "largest_spin_moment_within_a_sphere_μB": 2.28}, "structure": {"cell": {"a": 8.551}, "sites": [["U", "8c", 0.25, 0.25, 0.25], ["Co", "2a", 0, 0, 0], ["Ga", "12d", 0.25, 0, 0.5], ["Ga", "12e", 0.2816, 0, 0]], "relaxed_in": "r²SCAN", "starting_structure": "a calculated one from the Materials Project"}, "ground_state": {"method": "r²SCAN", "program": "dft", "energy_above_hull_meV_per_atom": 0, "magnetic_order": "antiferromagnetic"}, "notes_on_the_results": {"notes": ["It isn't an altermagnet, since a translation takes one spin's atoms to the other's, which makes the two spins' bands the same at every k-point. None of the orders that were searched is one."]}}